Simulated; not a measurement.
{"formula": "C6H10N4O4", "space_group": "P-1", "property": "band gap", "method": {"name": "HSE06, without phonons or spin–orbit coupling, but for the values that name the coupling", "program": "dft", "known_error": "In our tests on crystals of molecules or rare-gas atoms, HSE06's gap was 2 to 4.6 eV narrower than our G₀W₀'s and 3.8 narrower than one measured band gap, though 0.3 above one edge of absorption."}, "notes": ["HSE06's band edges were sought on its k-mesh, at points where the ground state's bands lie at or near their edges, and where its own levels pointed to a narrower gap. So a place that symmetry doesn't fix is usually taken from those bands, and is only rough.", "Coordinates of k are in the reciprocal axes of the conventional cell."], "caution": "The crystal's structure or ground state is in some doubt; see the notes after the results.", "values": {"band_gap_eV": 5.04, "gap_type": "indirect", "valence_top_at": "near k = (0.23, 0.4, 0.29)", "conduction_bottom_at": "Γ", "least_direct_gap_eV": 5.09, "least_direct_gap_at": "Γ", "band_gap_with_spin_orbit_eV": 5.04}, "structure": {"cell": {"a": 6.312, "b": 7.352, "c": 10.438, "alpha": 74.04, "beta": 87.91, "gamma": 67.26}, "sites": [["C", "2i", 0.0397, 0.2876, 0.0974], ["C", "2i", 0.1753, 0.1319, 0.9159], ["C", "2i", 0.232, 0.6849, 0.0739], ["C", "2i", 0.2768, 0.294, 0.4916], ["C", "2i", 0.3497, 0.7755, 0.6138], ["C", "2i", 0.3685, 0.7972, 0.3785], ["H", "2i", 0.086, 0.8199, 0.2239], ["H", "2i", 0.1702, 0.8791, 0.5868], ["H", "2i", 0.1963, 0.4519, 0.4277], ["H", "2i", 0.2095, 0.2835, 0.5897], ["H", "2i", 0.2344, 0.1946, 0.4458], ["H", "2i", 0.3166, 0.5583, 0.9182], ["H", "2i", 0.3789, 0.1136, 0.0716], ["H", "2i", 0.3588, 0.6223, 0.6679], ["H", "2i", 0.4284, 0.8296, 0.6787], ["H", "2i", 0.4808, 0.7842, 0.2959], ["O", "2i", 0.0791, 0.3303, 0.196], ["O", "2i", 0.1592, 0.8359, 0.3622], ["O", "2i", 0.3339, 0.0308, 0.8605], ["O", "2i", 0.4308, 0.6253, 0.1205], ["N", "2i", 0.0489, 0.7955, 0.1327], ["N", "2i", 0.1799, 0.6498, 0.9592], ["N", "2i", 0.211, 0.1751, 0.0309], ["N", "2i", 0.4748, 0.7684, 0.4942]], "relaxed_in": "r²SCAN+rVV10", "starting_structure": "a measured one from the Crystallography Open Database"}, "ground_state": {"method": "r²SCAN+rVV10", "program": "dft", "energy_above_hull_meV_per_atom": 109, "band_gap_eV": 4.04, "magnetic_order": "none"}, "notes_on_the_results": {"notes": ["Spin–orbit coupling doesn't change the gap in r²SCAN on this structure, and so is taken not to change HSE06's.", "The remaining notes are on the crystal's structure and ground state.", "Its volume ends 6% smaller than in the measured structure from which it began. The calculation leaves out thermal and zero-point expansion.", "Learned potentials relaxed some other structures of this formula and put them higher, and DFT didn't calculate them, so one may still be lower."]}, "run_times": {"this_property": ["HSE06 single point with band energies (48 atoms, 18 k-points, bands at 7 k-points): 33 s on 16 vCPUs (Intel Xeon).", "r²SCAN single point, 2 runs (48 atoms): 8 s (24 k-points) and 21 s (100 k-points) on 16 vCPUs (Intel Xeon).", "r²SCAN single point with band energies, 3 runs (48 atoms, 24 k-points): from 8 s (bands at 15 k-points) to 11 s (bands at 44 k-points) on 16 vCPUs, summing to 29 s.", "r²SCAN+SOC single point with band energies (48 atoms, 24 k-points, with a search for the band edges over many further k-points): 22 s on 16 vCPUs (Intel Xeon).", "Together these used 30 vCPU-minutes.", "Of these, the runs added for a study of the band edges with spin–orbit coupling (methods run: r²SCAN, r²SCAN+SOC) used 21 vCPU-minutes.", "A calculation may also rest on runs that weren't added for it."]}}